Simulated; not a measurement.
{"formula": "FrLiCdPo2", "space_group": "I-4m2", "property": "refractive index and optical absorption", "method": {"name": "r²SCAN+rVV10 by independent particles, moved to HSE06's gap, without excitons, local fields, phonons or spin–orbit coupling", "program": "dft", "known_error": "In our test on PbTe, whose gap spin–orbit coupling nearly closes, this method falsely made it a solar cell of 28% efficiency."}, "notes": ["The onsets share the error of HSE06's gap. We have no test against measurement on compounds of Po or At, and in our tests on 56 of Tl, Pb or Bi, HSE06 without spin–orbit coupling missed the measured gap by 0.5 eV on average, and was usually too wide.", "The remaining notes are on the crystal's structure and ground state.", "Nearly all the compounds of Fr and Po from which the hull is built are copies of like elements' compounds, so a missing competing phase is likelier than usual.", "The ground state's two gaps alone don't show whether spin–orbit coupling has inverted the bands.", "Without spin–orbit coupling, the gap in r²SCAN+rVV10 of a compound of Pb, Bi or Po can be far wider than the real one, as it is in PbTe and Bi₂Te₃.", "With spin–orbit coupling a gap in r²SCAN+rVV10 is usually too narrow, unless the bands are inverted, so it needn't be nearer the real one than the gap without."], "caution": "Some of these results are doubtful; see the notes after them.", "structure": {"cell": {"a": 4.752, "c": 16.031}, "sites": [["Fr", "2a", 0, 0, 0], ["Li", "2c", 0, 0.5, 0.25], ["Cd", "2d", 0, 0.5, 0.75], ["Po", "4e", 0, 0, 0.3584]], "relaxed_in": "r²SCAN+rVV10", "starting_structure": "a guess, made by putting other elements into another crystal's structure, with its cell estimated from like compounds, by learned potentials and a fit to DFT's volumes"}, "values": {"refractive_index_at_long_wavelengths": 2.63, "electronic_permittivity": 6.94, "refractive_index_at_589_nm": 2.93, "refractive_index_at_589_nm_by_polarisation": {"across c": 2.96, "along c": 2.88}, "birefringence_at_long_wavelengths": 0.004, "birefringence_at_589_nm": 0.077, "abbe_number": null, "onset_of_direct_absorption_at_1_per_μm_eV": 1.38, "onset_above_band_gap_eV": 0.07, "onset_of_direct_absorption_at_10_per_μm_eV": 2.54, "direct_absorption_at_589_nm_per_μm": 5.4, "efficiency_of_an_ideal_solar_cell_0.5_μm_thick_by_direct_absorption_percent": 30.9}, "ground_state": {"method": "r²SCAN+rVV10", "program": "dft", "energy_above_hull_meV_per_atom": 0, "magnetic_order": "none"}, "notes_on_the_results": {"notes": ["Spin–orbit coupling takes much of HSE06's gap, so this spectrum, which lacks it, may be far from the real one.", "Every transition is moved up by 0.22 eV, which makes the least direct gap 1.31 eV, as in HSE06. That is also its band gap.", "The transition across r²SCAN+rVV10's least direct gap, at Γ, is allowed: its Kane energy 2|p|²/m is 3.52 eV, as a mean over polarisations (0.00 across c and 11 along c). Another strong transition lies only 0.04 eV higher, and isn't counted.", "The polarisations' onsets lie close together: their spread, from where one reaches 1 per μm to where all do, is 0.05 eV.", "Up to 8 eV, the mean ε₂, smoothed by 0.1 eV, has a peak of 10 at 4.8 eV.", "Light of 589 nm lies above the direct gap, so the index there is the real part of a complex one, which we haven't tested and which can change fast with the wavelength. The mean index rises by 0.3126 from 656 to 486 nm, for an Abbe number of 6.2, which doesn't count, since the crystal absorbs at or near those wavelengths.", "Sunlight (AM1.5G) offers 35.5 mA/cm² above the band gap of 1.31 eV, of which a film 500 nm thick on a mirror, with no reflection at its front, absorbs 33.0. With only the radiative loss of a perfect absorber with that gap, a film's efficiency would be 30.9%.", "Spin–orbit coupling, which is left out, narrows the least direct gap by 0.81 eV, and may move the onsets by as much. The absorption at 589 nm could then be much stronger. A solar cell's efficiency could be far from this one.", "Spin–orbit coupling may invert these bands, which would make this spectrum's edge false."]}, "run_times": {"this_property": ["HSE06 single point with band energies (5 atoms, 147 k-points, bands at 2 k-points): 61 s on 16 vCPUs (Intel Xeon).", "r²SCAN+rVV10 single point with independent-particle optics, 2 runs (5 atoms, 100 k-points): 45 s (1 k-point for the optics, 10 empty bands) and 4.2 min (32 empty bands, k·p interpolation between the k-points) on 4 vCPUs (Intel Xeon).", "Together these used 36 vCPU-minutes."]}}